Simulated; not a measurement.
{"formula": "Lu2Ni12P7", "space_group": "P-6", "property": "relaxed structure and formation energy", "method": {"name": "r²SCAN", "program": "dft", "known_error": "On compounds other than oxides and halides in our tests, it missed measured formation enthalpies by 0.06 eV per atom and volumes by 1.6% on average. Its competing phases and elements may have used any of our builds. Put on one zero, their energies agreed within 0.13 meV per atom in nine of ten, but about one magnetic run in fifty ended in another state."}, "notes": ["A learned potential took the relaxation's first steps, and DFT finished it. No distortion of lower symmetry was looked for, except any that an order of spins or orbitals brings, so the crystal may be unstable against one.", "The hull is built from a list of measured and predicted phases of these elements, in the same method. Most of those were relaxed by a learned potential and then loosely by DFT, which in a few left the potential's cell as it was.", "In our tests the cohesive energies of 22 transition metals missed by 0.4 eV per atom on average, and a compound carries its elements' errors in proportion.", "The states at the Fermi level are averaged over about 0.1 eV.", "A label such as Lu1 counts that element's sites, in the structure's order.", "The formation energy is relative to hcp Lu (ferromagnetic in r²SCAN, unlike the real metal; the moments lower that metal by about 25 meV per Lu atom), ferromagnetic fcc Ni and black P (measured enthalpies usually start from red P or else from white P, which lies higher).", "Our list of phases has no other structure of this formula, so none was compared."], "structure": {"cell": {"a": 8.949, "c": 3.627}, "sites": [["Lu", "1a", 0, 0, 0], ["Lu", "1d", "1/3", "2/3", 0.5], ["Ni", "3j", 0.1008, 0.3954, 0], ["Ni", "3j", 0.3916, 0.2114, 0], ["Ni", "3k", 0.0489, 0.7657, 0.5], ["Ni", "3k", 0.5444, 0.1178, 0.5], ["P", "1e", "2/3", "1/3", 0], ["P", "3j", 0.0761, 0.6283, 0], ["P", "3k", 0.2597, 0.0394, 0.5]], "relaxed_in": "r²SCAN", "before_relaxation": {"source": "a calculated one from the Materials Project", "space_group": "P-6", "cell": {"a": 8.935, "c": 3.63}, "sites": [["Lu", "1a", 0, 0, 0], ["Lu", "1d", "1/3", "2/3", 0.5], ["Ni", "3j", 0.1013, 0.3962, 0], ["Ni", "3j", 0.3912, 0.2108, 0], ["Ni", "3k", 0.0484, 0.7666, 0.5], ["Ni", "3k", 0.5447, 0.1176, 0.5], ["P", "1e", "2/3", "1/3", 0], ["P", "3j", 0.076, 0.6288, 0], ["P", "3k", 0.2599, 0.0392, 0.5]]}}, "values": {"formation_energy_eV_per_atom": -0.798, "energy_above_hull_meV_per_atom": 0, "cohesive_energy_eV_per_atom": 5.0, "band_gap_eV": 0.0, "states_at_fermi_level_per_eV_per_atom": 0.47, "unenhanced_sommerfeld_coefficient_mJ_per_K2_per_mol_of_atoms": 1.12, "density_g_per_cm3": 8.39, "volume_Å3_per_atom": 11.98, "magnetic_order": "none", "dimensions_of_bonding": 3, "is_polar": false, "nearest_neighbours_Å": {"Ni–P": 2.14, "Lu–P": 2.81}, "neighbours": {"Lu1": "6 P at 2.83 Å, 12 Ni (6 at 2.97, 3 at 3.04 and 3 at 3.18 Å) and 2 Lu at 3.63 Å [LuP₆ trigonal prism; 3 more P at 3.71 Å]", "Lu2": "6 P at 2.81 Å, 9 Ni (6 at 2.91 and 3 at 3.09 Å) and 2 Lu at 3.63 Å [LuP₆ trigonal prism; 3 more P at 3.71 Å]", "Ni1 and Ni3": "4 P at 2.20 to 2.31 Å, 5 Ni at 2.48 to 2.78 Å and 3 Lu at 2.91 to 3.18 Å [NiP₄ tetrahedron, angles 103 to 114°]", "Ni2": "4 P (1 at 2.14, 1 at 2.21 and 2 at 2.29 Å), 7 Ni at 2.48 to 2.68 Å and 1 Lu at 3.04 Å [NiP₄ tetrahedron, angles 98 to 115°]", "Ni4": "5 P (1 at 2.28, 2 at 2.47 and 2 at 2.53 Å) and 9 Ni at 2.63 to 2.90 Å", "P1": "9 Ni (3 at 2.14 and 6 at 2.47 Å) [PNi₉ tricapped trigonal prism]", "P2": "7 Ni at 2.20 to 2.53 Å and 2 Lu at 2.81 Å", "P3": "7 Ni at 2.22 to 2.31 Å and 2 Lu at 2.83 Å"}, "lowest_mixture_of_other_formulas": [{"formula": "Lu6Ni20P13", "space_group": "P-6", "share_of_atoms": 0.619, "formation_energy_eV_per_atom": -0.953, "structure_is_by_analogy": true}, {"formula": "Ni2P", "space_group": "Fm-3m", "share_of_atoms": 0.381, "formation_energy_eV_per_atom": -0.524, "structure_is_from": "Alexandria"}], "energy_above_that_mixture_meV_per_atom": -8}, "measured": ["Measurements find no magnetic order, down to 2 K, by SQUID magnetometry (Zeppenfeld and Jeitschko, Journal of Physics and Chemistry of Solids, 1993)."], "notes_on_the_results": {"notes": ["Through its 6 P, each Lu shares faces with 2 Lu, edges with 12 Ni, and corners with 18 Ni. Through their 4 P, Ni1 and Ni3 each share edges with 3 Lu and 5 Ni, and corners with 2 Lu and 14 Ni (Ni–P–Ni 103 to 145°). Through its 4 P, Ni2 shares edges with 1 Lu and 7 Ni, and corners with 4 Lu and 12 Ni (Ni–P–Ni 105 to 145°). Through its 5 P, Ni4 shares edges with 1 Lu and 11 Ni, and corners with 4 Lu and 12 Ni (Ni–P–Ni 109 to 140°).", "The Ni₂P in the mixture lies 33 meV per atom below a measured form, which is in space group P-62m (COD 1537576).", "The relaxed crystal is itself among the listed phases, one from the Materials Project, and the Materials Project or the COD lists a sample in its space group.", "No lower state came from starting with parallel spins."]}, "run_times": {"relaxation_and_ground_state": ["r²SCAN single point, 2 runs (21 atoms): 25 s (160 k-points, light settings) and 40 s (63 k-points, spin-polarised) on 4 vCPUs (AMD EPYC).", "r²SCAN single point, 3 runs (21 atoms): from 18 s (160 k-points, spin-polarised, light settings) to 25 s (504 k-points) on 16 vCPUs (AMD EPYC), summing to 62 s.", "r²SCAN relaxation (21 atoms, 250 k-points, 4 steps): 21 s on 16 vCPUs (AMD EPYC).", "r²SCAN single point with band energies (21 atoms, 275 k-points, bands at 132 k-points): 31 s on 16 vCPUs (AMD EPYC).", "Together these used 35 vCPU-minutes."]}}